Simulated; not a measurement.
{"formula": "Sr2CrSbO6", "space_group": "Fm-3m", "property": "refractive index and optical absorption", "method": {"name": "r²SCAN+U by independent particles, moved to HSE06's gap, without excitons, local fields, phonons or spin–orbit coupling", "program": "dft", "known_error": "We have no test on magnets, and in our tests on 54 other crystals with direct gaps over 1.2 eV, it missed the refractive index measured below the gap by 3% on average."}, "notes": ["In a magnet one shift for all transitions is crude, and those within an ion's own shell, which colour many such crystals, are missing. Its magnetic order, with its orbitals, has less symmetry than the given structure, and so adds to any difference between polarisations. Domains, or warmth, would average that part out. If p, d or f levels of Sb form a band edge, spin–orbit coupling mixes them, which can brighten a weak or forbidden transition, though not one that parity forbids, and can shrink the spread between polarisations.", "The onsets share the error of HSE06's gap. In our tests on 44 magnetic insulators of 3d metals, HSE06 missed the measured gap, mostly an edge of absorption, by 0.7 eV on average, and was usually too wide.", "The remaining notes are on the crystal's structure and ground state.", "In our tests on oxides, the gap in r²SCAN with a U missed measured ones by 0.5 eV on average, and was about as often too wide as too narrow.", "r²SCAN+U can choose the wrong magnetic order, or give one to a crystal that really has none."], "caution": "Some of these results are doubtful; see the notes after them.", "values": {"refractive_index_at_long_wavelengths": 1.95, "electronic_permittivity": 3.8, "refractive_index_at_589_nm": 1.98, "abbe_number": 40, "onset_of_direct_absorption_at_1_per_μm_eV": 5.25, "onset_above_band_gap_eV": 2.06, "onset_of_direct_absorption_at_10_per_μm_eV": 5.61, "direct_absorption_at_589_nm_per_μm": 0, "efficiency_of_an_ideal_solar_cell_0.5_μm_thick_by_direct_absorption_percent": 0.0}, "structure": {"cell": {"a": 7.888}, "sites": [["Sr", "8c", 0.25, 0.25, 0.25], ["Cr", "4a", 0, 0, 0], ["Sb", "4b", 0.5, 0.5, 0.5], ["O", "24e", 0.2512, 0, 0]], "relaxed_in": "r²SCAN+U (U = 1 eV on Cr)", "starting_structure": "a calculated one from the Materials Project"}, "ground_state": {"method": "r²SCAN+U", "program": "dft", "energy_above_hull_meV_per_atom": 8, "magnetic_order": "antiferromagnetic"}, "notes_on_the_results": {"notes": ["Every transition is moved up by 1.36 eV, which makes the least direct gap 3.19 eV, as in HSE06. That is also its band gap.", "The transition across r²SCAN+U's least direct gap is forbidden or nearly so: its Kane energy 2|p|²/m is under 0.01 eV. The first transition at that point whose mean Kane energy is 1 eV or more lies 2.06 eV higher.", "Direct absorption that is under 1 per μm, but can still matter in a thick piece, begins at the least direct gap of 3.19 eV.", "Some polarisation reaches 1 per μm at 4.83 eV, but from 4.96 to 5.24 eV none does, and only at 5.25 eV do they all. In between, the strongest absorption falls back to 0.68 per μm, at 5.14 eV.", "Up to 10 eV, the mean ε₂, smoothed by 0.1 eV, has peaks of 3.1 at 6.1 eV and 4.6 at 7.6 eV.", "Sunlight (AM1.5G) offers 1.1 mA/cm² above the band gap of 3.19 eV, of which a film 500 nm thick on a mirror, with no reflection at its front, absorbs 0.0. With only the radiative loss of a perfect absorber with that gap, a film's efficiency would be 0.0%.", "The order of its spins splits polarisations that the given structure makes alike, so the spread of the onsets is unsure, and the birefringence may owe something to that order.", "A weaker band lies below the main absorption, and the onset at 1 per μm may be either's.", "The remaining notes are on the crystal's structure and ground state.", "The crystal lies 8 meV per atom above another structure of this formula, one from the Materials Project in space group C2/m.", "In rougher runs, whose k-points may differ, another magnetic order lies only 1.3 meV per Cr above the one that is given, and has a gap in r²SCAN+U that is about 0.3 eV wider."]}, "run_times": {"this_property": ["HSE06 single point with band energies (20 atoms, 32 k-points, bands at 1 k-point, spin-polarised): 24 s on 16 vCPUs (AMD EPYC).", "r²SCAN+U single point with independent-particle optics (20 atoms, 216 k-points, 171 bands, k·p interpolation between the k-points, spin-polarised): 51 s on 16 vCPUs (AMD EPYC).", "r²SCAN+U single point with independent-particle optics (20 atoms, 216 k-points, 1 k-point for the optics, 58 empty bands, spin-polarised): 33 s on 16 vCPUs (AMD EPYC).", "Together these used 29 vCPU-minutes."]}}